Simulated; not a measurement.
{"formula": "Cs2KV3F12", "space_group": "P-1", "property": "relaxed structure and formation energy", "method": {"name": "r²SCAN+U (U = 1 eV on V)", "program": "dft", "known_error": "On oxides and halides with a U in our tests, it missed measured formation enthalpies by 0.03 eV per atom and volumes by 1% on average. Its competing phases and elements may have used any of our builds. Put on one zero, their energies agreed within 0.13 meV per atom in nine of ten, but about one magnetic run in fifty ended in another state."}, "notes": ["A learned potential took the relaxation's first steps, and DFT finished it. No distortion of lower symmetry was looked for, except any that an order of spins or orbitals brings, so the crystal may be unstable against one.", "The hull is built from a list of measured and predicted phases of these elements, in the same method. Most of those were relaxed by a learned potential and then loosely by DFT, which in a few left the potential's cell as it was.", "The energies of the metals with a U, and of O₂, F₂ and Cl₂, each have a shift that is fitted to measured formation enthalpies.", "In our tests on fluorides of Cr and Co, the method favoured the metal's higher valence by about 0.2 eV per metal atom, which bears on the energy above the hull.", "A label such as V1 counts that element's sites, in the structure's order.", "The formation energy is relative to bcc Cs, bcc K, V's fitted energy and F₂'s fitted energy.", "In our tests on five chlorides and bromides, the gap in r²SCAN with a U was up to 1.5 eV too narrow. We have tested no fluoride, whose gap may be several eV too narrow.", "r²SCAN+U can choose the wrong magnetic order, or give one to a crystal that really has none.", "With a U, an order of the d orbitals can distort a crystal far more than it really does."], "caution": "Some of these results are doubtful; see the notes after them.", "values": {"formation_energy_eV_per_atom": -3.231, "energy_above_hull_meV_per_atom": 0, "band_gap_eV": 1.72, "gap_is_direct": true, "least_direct_gap_eV": 1.72, "density_g_per_cm3": 3.76, "volume_Å3_per_atom": 16.82, "magnetic_order": "ferromagnetic", "kind_of_order_is_decided_in_this_method": false, "net_moment_μB_per_formula_unit": 6.0, "dimensions_of_bonding": 3, "is_polar": false, "nearest_neighbours_Å": {"V–F": 1.87, "K–F": 2.65, "Cs–F": 2.9}, "neighbours": {"Cs": "12 F at 2.90 to 3.67 Å [1 more F at 3.87 Å]", "K": "10 F (6 at 2.65 to 2.67 and 4 at 3.16 to 3.23 Å) [2 more F at 3.81 Å]", "V1, V2 and V3": "6 F at 1.87 to 2.02 Å [VF₆ octahedron, angles 86 to 94°]", "F1 and F2": "1 V at 1.88 Å, 1 K at 2.65 Å and 2 Cs at 3.06 to 3.19 Å", "F3": "1 V at 1.87 Å, 1 K at 2.67 Å and 1 Cs at 2.90 Å", "F4 and F5": "2 V at 1.94 to 2.02 Å (142 to 143° apart), 1 K at 3.16 to 3.23 Å and 2 Cs at 3.38 to 3.58 Å", "F6": "2 V at 1.94 and 2.01 Å (144° apart) and 2 Cs at 3.39 and 3.54 Å"}, "shortest_distances_of_other_pairs_Å": {"K–V": 3.69, "V–V": 3.74}, "lowest_mixture_of_other_formulas": [{"formula": "CsVF4", "space_group": "Pmmn", "share_of_atoms": 0.667, "formation_energy_eV_per_atom": -3.224, "structure_is_from": "the Materials Project"}, {"formula": "KVF4", "space_group": "Pnma", "share_of_atoms": 0.333, "formation_energy_eV_per_atom": -3.221, "structure_is_from": "the Materials Project"}], "energy_above_that_mixture_meV_per_atom": -9}, "structure": {"cell": {"a": 7.386, "b": 7.485, "c": 7.496, "alpha": 60.13, "beta": 62.26, "gamma": 62.14}, "sites": [["Cs", "2i", 0.1517, 0.6259, 0.633], ["K", "1a", 0, 0, 0], ["V", "1d", 0.5, 0, 0], ["V", "1e", 0.5, 0.5, 0], ["V", "1f", 0.5, 0, 0.5], ["F", "2i", 0.2019, 0.0494, 0.5872], ["F", "2i", 0.2026, 0.5861, 0.0466], ["F", "2i", 0.205, 0.1273, 0.1081], ["F", "2i", 0.4433, 0.7303, 0.1018], ["F", "2i", 0.4528, 0.1013, 0.7163], ["F", "2i", 0.4623, 0.3101, 0.2999]], "relaxed_in": "r²SCAN+U (U = 1 eV on V)", "before_relaxation": {"source": "a calculated one from the Alexandria database", "space_group": "R-3m", "cell": {"a": 7.677, "c": 19.002}, "sites": [["Cs", "6c", 0, 0, 0.3814], ["K", "3a", 0, 0, 0], ["V", "9d", 0.5, 0, 0.5], ["F", "18h", 0.1275, 0.8725, 0.1587], ["F", "18h", 0.1548, 0.8452, 0.7327]]}}, "notes_on_the_results": {"notes": ["The crystal's relaxation began in space group R-3m with 18 atoms in the primitive cell, and didn't keep that symmetry.", "Through its 6 F, each V shares corners with 4 V (V–F–V 142 to 144°). That count leaves out Cs and K.", "Another structure of this formula, one from Alexandria in space group R-3m, lies 2 meV per atom above the crystal, which counts as a tie, and has nearly the same volume.", "The magnetic order is undecided, since an order that lay near or below parallel spins in rougher runs has no final run on this structure.", "Occupations of the d shells' natural orbitals, out of 1 for each spin, with U = 1 eV on V: V1, majority 0.99 × 2, 0.24, 0.16, 0.14 and minority 0.20, 0.15, 0.10, 0.08, 0.06; V3, majority 0.99 × 2, 0.24, 0.16, 0.14 and minority 0.20, 0.15, 0.10, 0.08, 0.06; V2, majority 0.99 × 2, 0.24, 0.16, 0.14 and minority 0.20, 0.15, 0.10, 0.08, 0.06.", "The electrons with a U may settle in several states, and this is the lowest that a search found in this cell. The orbitals with a U have less symmetry than the starting structure, and the atoms were free to follow.", "The band gap is direct, at the zone-boundary point k = (0.5, 0.5, 0.5). Both edges of the gap belong to the majority spin. The conduction bands are as low at the zone-boundary point k = (0, 0.5, 0.5), to within 0.01 eV. Here k is in the reciprocal axes of the conventional cell."]}, "run_times": {"relaxation_and_ground_state": ["The learned potential PET-OMat, first guess at the structure, which DFT may not use (18 atoms): 14 s on 4 vCPUs (AMD EPYC).", "r²SCAN+U single point, 9 runs (18 atoms): from 13 s (3×3×3 k-mesh, light settings) to 27 s (4×4×4 k-mesh, spin-polarised, light settings) on 4 vCPUs (Intel Xeon), summing to 3.1 min.", "r²SCAN+U single point, 44 runs (spin-polarised): from 10 s (18 atoms, 3×3×3 k-mesh, light settings) to 2.3 min (72 atoms, 16 k-points, light settings) on 16 vCPUs (Intel Xeon), summing to 25 min.", "r²SCAN+U search for the lowest filling of the orbitals, 3 runs (18 atoms, spin-polarised, light settings): from 2.8 min (2×2×2 k-mesh) to 8.7 min (12 k-points) on 4 vCPUs (Intel Xeon), summing to 16 min.", "r²SCAN+U search for the lowest filling of the orbitals (72 atoms, 4 k-points, spin-polarised, light settings): 94 s on 16 vCPUs (Intel Xeon).", "r²SCAN+U relaxation, 14 runs (spin-polarised): from 9 s (18 atoms, 3×3×3 k-mesh, 2 steps) to 21 min (72 atoms, 64 k-points, 11 steps) on 16 vCPUs (Intel Xeon), summing to 47 min.", "r²SCAN+U single point with band energies, 2 runs (18 atoms, 5×5×5 k-mesh, spin-polarised): 44 s (bands at 67 k-points) and 61 s (bands at 157 k-points) on 16 vCPUs (Intel Xeon).", "Together these used 21 vCPU-hours."]}}